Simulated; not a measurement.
{"formula": "C7H7ClO2S", "space_group": "P2_1/c", "property": "refractive index and optical absorption", "method": {"name": "r²SCAN+rVV10 by independent particles, moved to HSE06's gap, without excitons, local fields, phonons or spin–orbit coupling", "program": "dft", "known_error": "In our tests on three crystals of molecules or rare-gas atoms the refractive index was 6 to 9% too high, partly because their relaxed cells are denser than the measured ones."}, "notes": ["Local fields, which are strong in a molecule or a molecular ion, would lower the index most along its bonds, and can halve the birefringence, though they hardly changed a carbonate's.", "The onsets rest on HSE06's gap, which is too narrow in such crystals, and leave out excitons, which lower a real edge and so take back much of that error, or reverse it. In our two tests, that gap lay 0.3 and 0.4 eV above the measured edge of absorption.", "The remaining notes are on the crystal's structure and ground state.", "In a crystal of molecules, the gap in r²SCAN+rVV10 was typically 35 to 45% narrower than by G₀W₀ in our tests."], "values": {"refractive_index_at_long_wavelengths": 1.75, "electronic_permittivity": 3.08, "refractive_index_at_589_nm": 1.79, "refractive_index_at_589_nm_by_polarisation": {"at 9° from c": 1.65, "along b": 1.8, "nearly perpendicular to the bc plane": 1.91}, "birefringence_at_long_wavelengths": 0.238, "birefringence_at_589_nm": 0.266, "abbe_number": 29, "onset_of_direct_absorption_at_1_per_μm_eV": 4.82, "onset_above_band_gap_eV": 0.01, "onset_of_direct_absorption_at_10_per_μm_eV": 4.84, "direct_absorption_at_589_nm_per_μm": 0, "efficiency_of_an_ideal_solar_cell_0.5_μm_thick_by_direct_absorption_percent": 0.0}, "structure": {"cell": {"a": 10.078, "b": 5.578, "c": 14.778, "beta": 113.92}, "sites": [["C", "4e", 0.0765, 0.1858, 0.3848], ["C", "4e", 0.0783, 0.2179, 0.632], ["C", "4e", 0.1368, 0.0229, 0.6987], ["C", "4e", 0.1533, 0.5541, 0.9113], ["C", "4e", 0.18, 0.1121, 0.1396], ["C", "4e", 0.2816, 0.0493, 0.7571], ["C", "4e", 0.2932, 0.534, 1.0016], ["H", "4e", 0.049, 0.25, 0.445], ["H", "4e", 0.1437, 0.182, 0.8691], ["H", "4e", 0.1664, 0.5502, 0.5971], ["H", "4e", 0.1724, 0.6194, 0.8477], ["H", "4e", 0.2748, 0.4982, 0.068], ["H", "4e", 0.3519, 0.5696, 0.3138], ["H", "4e", 0.3627, 0.1037, 0.4916], ["O", "4e", 0.0535, 0.6633, 0.204], ["O", "4e", 0.0634, 0.7267, 0.9332], ["S", "4e", 0.3454, 0.1865, 0.2303], ["Cl", "4e", 0.3931, 0.6884, 0.5232]], "relaxed_in": "r²SCAN+rVV10", "starting_structure": "a measured one from the Crystallography Open Database"}, "ground_state": {"method": "r²SCAN+rVV10", "program": "dft", "energy_above_hull_meV_per_atom": 286, "magnetic_order": "none"}, "notes_on_the_results": {"notes": ["Every transition is moved up by 0.87 eV, which makes the least direct gap 4.82 eV, as in HSE06. That is also its band gap, to within 0.02 eV.", "The transition across r²SCAN+rVV10's least direct gap, at Γ, is allowed: its Kane energy 2|p|²/m is 1.63 eV, as a mean over polarisations. Another strong transition lies only 0.12 eV higher, and isn't counted.", "Some polarisation reaches 1 per μm at 4.82 eV, and at 4.90 eV all of them do, a spread of 0.08 eV. The first polarisation lies nearly perpendicular to the bc plane and the last along c, 87° apart.", "Up to 12 eV, the mean ε₂, smoothed by 0.1 eV, has peaks of 4.3 at 5.1 eV, 2.8 at 7.6 eV and 3.3 at 10.5 eV.", "The remaining notes are on the crystal's structure and ground state.", "Its volume ends 7% smaller than in the measured structure from which it began. The calculation leaves out thermal and zero-point expansion."]}, "run_times": {"this_property": ["HSE06 single point with band energies (72 atoms, 8 k-points, bands at 5 k-points): 57 s on 32 vCPUs (Intel Xeon).", "r²SCAN+rVV10 single point with independent-particle optics (72 atoms, 24 k-points, 12-point k-mesh for the optics, 300 bands, k·p interpolation between the k-points): 87 s on 16 vCPUs (Intel Xeon).", "r²SCAN+rVV10 single point with independent-particle optics (72 atoms, 24 k-points, 1 k-point for the optics, 111 empty bands): 47 s on 16 vCPUs (Intel Xeon).", "Together these used 66 vCPU-minutes."]}}